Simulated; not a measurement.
{"formula": "CeIn3", "space_group": "Pm-3m", "property": "surface energy and work function", "of": {"face": "(1 0 0)", "terminations": ["CeIn, with 2 In at 2.35 Å beneath it as cut", "2 In, with CeIn at 2.36 Å beneath it as cut"]}, "method": {"name": "r²SCAN on a slab", "program": "dft"}, "notes": ["The cut breaks 18.2 Ce–In (3.32 Å) and 18.2 In–In (3.32 Å) bonds per nm², for the two new faces together.", "The slab's two sides differ, so its energy and stress are their means, and any pair of numbers is in the order of the terminations.", "The slab is bare and stoichiometric. A learned potential (PET-OMat) chose its cut and starting positions, from which r²SCAN relaxed it, with its middle held.", "The remaining notes are on the crystal's structure and ground state.", "r²SCAN leaves the 4f electron of trivalent Ce at the Fermi level, which can make an insulator a metal. A partly filled 4f shell has several states in r²SCAN, and a calculation can end in one that is up to 0.1 eV per atom above the lowest.", "r²SCAN can give a metal moments that are too large, or that the real one lacks, and can choose the wrong order."], "caution": "Some of these results are doubtful; see the notes after them.", "values": {"mean_surface_energy_J_per_m2": null, "work_function_eV": null}, "structure": {"cell": {"a": 4.697}, "sites": [["Ce", "1a", 0, 0, 0], ["In", "3c", 0, 0.5, 0.5]], "relaxed_in": "r²SCAN", "starting_structure": "a measured one from the Crystallography Open Database", "slab": {"atoms": 24, "thickness_A": 14.1, "surface_cell": {"a": 6.63, "b": 6.63, "gamma": 90.0}}}, "ground_state": {"method": "r²SCAN", "program": "dft", "energy_above_hull_meV_per_atom": 0, "magnetic_order": "antiferromagnetic"}, "notes_on_the_results": {"notes": ["The slab, or the cell that it's set against, may not have kept the crystal's state of spins and orbitals. So its figures are unreliable, and none is given as a value.", "The remaining notes are on the crystal's structure and ground state.", "Learned potentials relaxed some other structures of this formula and put them higher, and DFT didn't calculate them, so one may still be lower.", "In its magnetic order, a distortion strains the crystal by up to 0.3%, which is averaged out in the structure that is given."], "on_the_method": {"known_error": "None applies, since it gives no value."}}, "run_times": {"this_property": ["The learned potential PET-OMat, first guess at the structure, which DFT may not use (8 atoms): 9 s on 4 vCPUs (AMD EPYC).", "The learned potential PET-OMat, screening and relaxations of candidate slabs, 3 runs (at most 96 atoms): from 23 s (1 face) to 53 s (9 faces) on 16 vCPUs, summing to 1.8 min.", "r²SCAN relaxation in a fixed cell, 4 runs (spin-polarised, cell with vacuum): from 11 min (24 atoms, 36 k-points, 4 steps) to 32 min (16 atoms, 48 k-points, 4 steps) on 16 vCPUs (AMD EPYC), summing to 77 min.", "r²SCAN relaxation in a fixed cell (32 atoms, 24 k-points, spin-polarised, cell with vacuum, 5 steps): 1.7 h on 32 vCPUs (AMD EPYC).", "r²SCAN single point, with its SCF unconverged, 2 runs (32 atoms, spin-polarised, cell with vacuum): 16 min (45 k-points) and 48 min (54 k-points) on 16 vCPUs (AMD EPYC).", "r²SCAN single point, 3 runs (32 atoms, spin-polarised, cell with vacuum): from 64 min to 2.5 h (both of those: 54 k-points) on 32 vCPUs (Intel Xeon), summing to 4.8 h.", "r²SCAN single point, 6 runs (spin-polarised): from 57 s (8 atoms, 1,134 k-points) to 53 min (24 atoms, 81 k-points, cell with vacuum) on 16 vCPUs (AMD EPYC), summing to 71 min.", "r²SCAN relaxation in a fixed cell, with its SCF unconverged, 2 runs (spin-polarised, cell with vacuum): 7.5 min (16 atoms, 48 k-points) and 30 min (32 atoms, 24 k-points) on 16 vCPUs (AMD EPYC).", "r²SCAN single point, stopped by an error (32 atoms, 54 k-points, spin-polarised, cell with vacuum): 25 min on 16 vCPUs (AMD EPYC).", "Together these used 281 vCPU-hours.", "These runs were for 5 cuts of its faces together."]}}